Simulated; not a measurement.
{"formula": "SrRh2B2", "space_group": "Fddd", "property": "Bader charges", "method": {"name": "r²SCAN, with Bader's analysis of the density", "program": "our DFT code", "known_error": "In our tests on over 100 crystals, our DFT code's and VASP's mean charges of an element differed by 0.01 e in the median, and by about 0.3 e at most, in perchlorates, where our DFT code's match a calculation with all the electrons."}, "notes": ["A Bader charge is not an oxidation state: in a salt it's usually smaller, and in an alloy it also counts how the atoms share the space.", "Our own script averages the atoms' charges, and gives any maximum of the density on a bond between two like atoms of a non-metal or metalloid to those atoms.", "Electrons between the atoms, as in an electride, count as an atom's unless the density has a maximum there."], "caution": "The crystal's structure or ground state is in some doubt; see the notes after the results.", "values": {"mean_charges_e": {"Sr": 1.42, "Rh": -0.58, "B": -0.13}, "mean_basin_volumes_Å3": {"Sr": 17.1, "Rh": 18.7, "B": 10.5}}, "structure": {"origin_choice": 2, "cell": {"a": 6.034, "b": 9.396, "c": 10.639}, "sites": [["Sr", "8a", 0.125, 0.125, 0.125], ["Rh", "16g", 0.125, 0.125, 0.4943], ["B", "16f", 0.125, 0.4532, 0.125]], "relaxed_in": "r²SCAN", "starting_structure": "a measured one from the Crystallography Open Database"}, "ground_state": {"method": "r²SCAN", "program": "our DFT code", "energy_above_hull_meV_per_atom": 0, "magnetic_order": "none"}, "notes_on_the_results": {"notes": ["The remaining notes are on the crystal's structure and ground state.", "Learned potentials relaxed some other structures of this formula and put them higher, and DFT didn't calculate them, so one may still be lower."]}, "run_times": {"this_property": ["Our DFT code, r²SCAN single point with Bader charges (10 atoms, 576 k-points): 33 s on 4 vCPUs (Intel Xeon)."]}}